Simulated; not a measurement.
{"step": "Al(acac)I* → Al(acac)* + I*", "abbreviations": {"acac": "acetylacetonate, C5H7O2"}, "face": "θ-CuAl₂(001)", "about": "Part of a network of reactions for the thermal atomic layer deposition of CuAl2 on itself. The slab was cut from the crystal at rev-vdW-DF2's lattice (a = 6.044, c = 4.870 Å), and is 7.1 Å thick, with its lowest 55% of atoms held and Al outermost. In rev-vdW-DF2 it had the lowest surface energy of 29 endings of 9 low-index faces that aren't polar, each in its smallest cell, at chemical potentials midway between those of the film's equilibria with its two neighbouring solids. In rev-vdW-DF2's tests of this slab with Cl, CO and an adatom, a finer k-mesh than the energies' moved an energy of adsorption by up to 0.07 eV (5.8%), a wider cell (where the site was the same) by 0.02 eV (1.8%), and more held layers by 0.10 eV (8.0%), where the percentages are of those energies' mean size. The film is taken to be this form of the crystal, though it may grow in another, or be amorphous.", "method": "Plane-wave PAW DFT in our DFT code. rev-vdW-DF2 made the structures and vibrations, from starts that learned potentials proposed, and r²SCAN+rVV10, optB88-vdW and RPBE are single points on those structures. optB88-vdW is close kin to rev-vdW-DF2, so their agreement shows little, and RPBE has no dispersion, so it binds large fragments too weakly. A star marks what is adsorbed. Each fragment is alone in its cell on a clean face, where a film that grows is crowded and rough. Energies are electronic, with no zero-point energy unless they say so. The slab is Al64Cu24, with its lowest 48 atoms held, in a cell of 1.46 nm² by 25 Å, with a dipole correction. Its k-mesh is 3×3 for structures and 3×3 for energies, which are extrapolated from a Gaussian smearing of 0.2 eV. Each energy had a search for lower electronic states. rev-vdW-DF2's also tested for a magnet, and the other methods have spin only where it found one. Wavenumbers are with the slab held still, so by the reduced mass the stretch of a bond to one of its atoms is too low, by up to about half where that atom is much the lighter. Reactants and products are each at their lowest found, and apart, from runs that aren't among those timed here. Atoms count as bonded within 1.22 times the sum of their covalent radii plus 0.1 Å, and hollows of different stacking aren't told apart.", "search": "The learned potential PET-MAD began 18 scans and 40 guesses with the bonds half made, and refined the lowest, which it also tried at 24 other places. Another learned potential climbed from 32 copies of the lowest tops. DFT tried 3 of the lowest paths, and a lower one may exist. Moves between sites and conformers are taken to be faster than the step. One calculator jumped between all these structures, which is the likely cause of any warning on its trajectory's energy.", "known_errors": ["Against 15 barriers of small molecules on Ru, Rh, Ir and NiAl, derived from measurements (three are those of functionals that match molecular beams, one of them RPBE), the mean absolute error was 0.41 eV (46% of the mean size) in rev-vdW-DF2, 0.50 (55%) in r²SCAN+rVV10, 0.35 (39%) in optB88-vdW and 0.16 (18%) in RPBE. On average rev-vdW-DF2 put the 7 from the gas 0.56 eV (77%) too low, the 5 splittings on the surface 0.29 eV (31%) too low and the 3 recombinations 0.28 eV (22%) too high. In rev-vdW-DF2, 29 differences between them of over 0.2 eV (0.87 on average) were 58% off, and 86% had the right sign. So rev-vdW-DF2 missed our pass mark (0.2 eV and 25%, with differences under 50% off and 85% right in sign). RPBE met it. Trends between faces are barely tested. No measured case had a halogen, a precursor or a large ligand, or was on Mo or a silicide.", "In all 26 whole reactions that were checked against tabulated enthalpies (of metal halides, carbonyls and RuO₄), all four methods put the way from the gaseous precursor to the film too far uphill, by a mean 1.6 to 1.9 eV a molecule (47% to 57% of the mean size). Their spread doesn't show this error, and how it's shared among the steps is unknown.", "A random 162 steps were searched again on PET-MAD alone, about three times as hard and from another seed. In rev-vdW-DF2 its top was over 0.1 eV lower (about 14% of a typical barrier) in 24, and that much higher in 11. Only 10 of the lower ones were converged saddles that lead to the products, and those were at most 0.5 eV lower.", "As a test of the program alone, VASP made r²SCAN+rVV10 single points on the same structures for 1099 steps of smaller fragments without spin. Its barriers differed from our DFT code's by a mean 0.004 eV (0.6% of their mean size), and by at most 0.03."], "outcome": "The top is a saddle that was converged on DFT's forces, with a negative curvature along its mode. DFT relaxations from its two sides gave the structures before and after it. Those could stop at 0.05 eV/Å, so either may be a shelf and no true minimum.", "top_above_the_reactants_eV": {"rev-vdW-DF2": 0.62, "r²SCAN+rVV10": 0.67, "optB88-vdW": 0.73, "RPBE": 0.68, "range": "0.11 eV, 16% of their mean size (0.11 eV without RPBE)"}, "reaction_energy_eV": {"rev-vdW-DF2": 0.59, "r²SCAN+rVV10": 0.63, "optB88-vdW": 0.65, "RPBE": 0.78, "range": "0.19 eV, 29% of their mean size (0.06 eV without RPBE)", "signs": "agree"}, "rates": {"about": "By transition-state theory, at kT/h over the highest in free energy of the top and the two sides, with no tunnelling, diffusion or count of equivalent paths. Where two fragments meet, a constant is per site, and is to be multiplied by both coverages. The adsorbate's atoms vibrate harmonically on a rigid slab, with imaginary modes and those under 50 cm⁻¹ raised to that, which understates the entropy of what is loosely bound.", "°C": [200, 300, 400], "forward": {"rev-vdW-DF2_zero_point_change_to_the_top_eV": -0.03, "rev-vdW-DF2_prefactor_over_the_top_at_300_°C_per_s": "7.4e+12", "log10_rate_constant_per_s": {"rev-vdW-DF2": [6.6, 7.7, 8.5], "r²SCAN+rVV10": [6.0, 7.2, 8.1], "optB88-vdW": [5.3, 6.7, 7.6], "RPBE": [5.3, 6.8, 7.9], "range": [1.3, 1.0, 0.9], "range_without_RPBE": [1.3, 1.0, 0.9]}}, "backward": {"rev-vdW-DF2_zero_point_change_to_the_top_eV": 0.0, "rev-vdW-DF2_prefactor_over_the_top_at_300_°C_per_s": "3.0e+12", "log10_rate_constant_per_s": {"rev-vdW-DF2": [12.2, 12.3, 12.3], "r²SCAN+rVV10": [12.1, 12.2, 12.2], "optB88-vdW": [11.6, 11.8, 11.9], "RPBE": [13.0, 13.1, 13.1], "range": [1.4, 1.3, 1.2], "range_without_RPBE": [0.6, 0.5, 0.4]}}}, "in_rev-vdW-DF2": {"apart": {"Al(acac)I*": "Al to 3 Al; O to 1 Al (×2); C to 1 Al", "Al(acac)*": "Al to 3 Al; C to 1 Al; O to 1 Al (×2)", "I*": "I to 2 Al"}, "along_the_path": {"before": {"eV_against_the_top_on_the_structures_mesh": -0.31, "parting_Al1–I16_Å": 2.54, "bonded": "Al to 2 Al; C to 1 Al (×2); O to 1 Al"}, "top": {"eV_against_the_top_on_the_structures_mesh": 0.0, "parting_Al1–I16_Å": 3.83, "bonded": "Al to 2 Al; C to 1 Al (×2); O to 1 Al; I to 1 Al"}, "after": {"eV_against_the_top_on_the_structures_mesh": -0.02, "parting_Al1–I16_Å": 4.56, "bonded": "Al to 2 Al and 1 Cu; C to 1 Al (×2); O to 1 Al; I to 1 Al"}}, "at_the_top": {"bonds_to_the_slab_Å": {"Al1–Al(s)": [2.54, 2.78], "C6–Al(s)": [2.14], "O7–Al(s)": [1.89], "C8–Al(s)": [2.2], "I16–Al(s)": [2.67]}, "own_bonds_Å": {"C2–C6": 1.53, "Al1–O7": 1.84, "C6–O7": 1.48, "C6–C8": 1.52, "C8–C10": 1.41, "C10–C11": 1.5, "Al1–O15": 1.8, "C10–O15": 1.32}, "bader_charge_e": -2.23, "bader_charges_e": {"Al1": 1.03, "C2": 0.03, "C6": -0.13, "O7": -1.46, "C8": -0.42, "C10": 0.65, "C11": 0.02, "O15": -1.34, "I16": -0.73}, "work_function_eV": {"clean": 4.06, "with_it": 3.98}, "largest_move_of_a_slab_atom_Å": 0.59, "wavenumbers_cm-1": "4i 22 50 89 106 112 131 136 145 159 173 230 238 265 335 341 416 448 497 536 559 633 716 750 831 889 935 981 994 1005 1057 1105 1183 1341 1345 1363 1402 1414 1418 1428 1463 2906 2937 2976 2993 2997 3001 3039", "structure_Å": "Al1 0.00 0.00 2.01; C2 3.75 0.55 2.93; H3 3.96 1.60 2.68; H4 3.18 0.52 3.88; H5 4.72 0.04 3.08; C6 2.97 -0.12 1.81; O7 1.70 0.63 1.66; C8 2.66 -1.57 2.15; H9 3.57 -2.18 2.25; C10 1.59 -2.03 2.93; C11 1.63 -3.37 3.60; H12 1.64 -3.22 4.69; H13 0.72 -3.94 3.36; H14 2.52 -3.95 3.32; O15 0.46 -1.38 3.08; I16 -0.94 3.60 2.90; Al(s) 1.28 1.43 0.00; Al(s) -1.81 0.25 0.26; Al(s) 4.06 0.07 -0.02; Al(s) 2.01 -2.23 0.15; Al(s) -0.72 3.17 0.28"}}, "notes": ["In RPBE the top lies below the reactants or the products, so the barrier is only the rise to the higher of those."], "doubts": ["Some of these results are doubtful; see the notes after them."], "notes_on_the_results": {"doubts": ["Al(acac)I* moves an atom of the slab by 0.79 Å, so it doesn't simply lie on the face as that was cut.", "Al(acac)* moves an atom of the slab by 0.81 Å, so it doesn't simply lie on the face as that was cut."]}, "run_times": ["a search for a fragment's poses with the learned potential PET-MAD (104 atoms): 1,103 s on 16 vCPUs (AMD EPYC).", "a search for a step's saddles with the learned potential PET-MAD (104 atoms): 1,338 s on 16 vCPUs (AMD EPYC).", "rev-vdW-DF2 search for a saddle and its ends in our DFT code, with the learned potential PET-MAD choosing the steps, 2 runs (104 atoms): 612 to 1,309 s each on 16 vCPUs (AMD EPYC).", "rev-vdW-DF2 relaxation of a slab in our DFT code (88 atoms): 45 s on 16 vCPUs (AMD EPYC).", "rev-vdW-DF2 single point on a slab in our DFT code, with a search for lower electronic states, 3 runs (88 to 104 atoms): 29 to 362 s each on 16 vCPUs (AMD EPYC).", "r²SCAN+rVV10 single point on a slab in our DFT code, with a search for lower electronic states, 2 runs (88 to 104 atoms): 112 to 172 s each on 16 vCPUs (AMD EPYC).", "optB88-vdW single point on a slab in our DFT code, with a search for lower electronic states, 2 runs (88 to 104 atoms): 32 to 65 s each on 16 vCPUs (AMD EPYC).", "RPBE single point on a slab in our DFT code, with a search for lower electronic states, 2 runs (88 to 104 atoms): 34 to 59 s each on 16 vCPUs (AMD EPYC).", "searches for saddles and their ends with a learned potential, and not DFT (104 atoms): 27 s on one shared H100.", "rev-vdW-DF2 force constants of an adsorbate by finite differences in our DFT code, 3 runs (104 atoms): 1,064 to 1,325 s each on 16 vCPUs (AMD EPYC, Intel Xeon)."]}